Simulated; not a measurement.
{"formula": "Co8Cu", "space_group": "I4/mmm", "property": "plasma frequency and Fermi velocity", "method": {"name": "r²SCAN", "program": "The DFT code and BoltzTraP2 26.3.1", "known_error": "In our tests on 28 metals, its plasma frequencies missed the measured ones by 13% in the median and were mostly too high, most of all in the magnets Fe and FeSn, at 1.7 and 2.6 times the measured."}, "notes": ["BoltzTraP2 interpolated the bands from 3458 irreducible k-points. The sums over the Fermi surface are at 300 K, without spin–orbit coupling. The plasma frequency is Drude's, unscreened. All electrons are taken to have one mean free path λ, which isn't calculated. Correlations that make electrons heavier are left out.", "These are the figures of the magnetic order that is given, and can change much with that order.", "The remaining notes are on the crystal's structure and ground state.", "r²SCAN puts the magnetic metals Cr, Fe and Co too low in energy beside many of their compounds, so one that has been made can seem unstable, most of all where that element is among its competing phases.", "r²SCAN can give a metal moments that are too large, or that the real one lacks, and can choose the wrong order."], "values": {"plasma_frequency_eV": 6.87, "rms_fermi_velocity_1e5_m_per_s": 5.61, "resistivity_times_mean_free_path_1e-16_ohm_m2": 7.61, "lowest_plasma_frequency_eV": 6.83, "highest_plasma_frequency_eV": 6.94, "resistivity_times_mean_free_path_along_best_axis_1e-16_ohm_m2": 6.59, "resistivity_times_mean_free_path_along_worst_axis_1e-16_ohm_m2": 8.26, "spin_polarisation_of_current_percent": 59}, "structure": {"cell": {"a": 7.435, "c": 3.549}, "sites": [["Co", "8h", 0.3314, 0.3314, 0], ["Co", "8i", 0.3354, 0, 0], ["Cu", "2a", 0, 0, 0]], "relaxed_in": "r²SCAN", "starting_structure": "a calculated one from the Alexandria database"}, "ground_state": {"method": "r²SCAN", "program": "dft", "energy_above_hull_meV_per_atom": 53, "magnetic_order": "ferromagnetic"}, "notes_on_the_results": {"notes": ["The plasma frequency is 6.83 eV in the ab plane and 6.94 along c, with a root mean square of 6.87.", "The resistivity times λ is 8.26 × 10⁻¹⁶ Ω m² in the ab plane and 6.59 along c, with a harmonic mean of 7.61.", "The mean plasma frequency is 6.12 eV for the majority spin and 3.13 eV for the minority spin, which add in squares. In these sums the two spins have 0.13 and 0.50 states per eV and atom, with root-mean-square velocities of 11.0 and 2.87 × 10⁵ m/s. With one relaxation time, the current's spin polarisation is 59%, in favour of the majority spin."]}, "run_times": {"this_property": ["r²SCAN single point with band energies, 21 runs (9 atoms, 1,029 k-points, spin-polarised): from 11 s (bands at 110 k-points) to 34 s (bands at 320 k-points) on 16 vCPUs, summing to 8.3 min.", "BoltzTraP2, band interpolation and Boltzmann transport, 4 runs (9 atoms): from 39 s (19 bands, 110 irreducible k-points) to 74 s (20 bands, 513 irreducible k-points) on 4 vCPUs (AMD EPYC), summing to 3.9 min.", "BoltzTraP2, band interpolation and Boltzmann transport (9 atoms, 20 bands, 3,458 irreducible k-points): 1.8 min on 32 vCPUs (AMD EPYC).", "Together these used 3.5 vCPU-hours."]}}